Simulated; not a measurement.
{"formula": "Pt2NiIn", "space_group": "P4/mmm", "property": "orbital make-up of the electronic states", "method": {"name": "r²SCAN, with Löwdin's projections of the states", "program": "our DFT code", "known_error": "In our tests on 61 crystals, our DFT code and VASP agreed within 0.05 eV on a centre and 1 point on a share nine times in ten, but another choice of orbitals often changes a share by 10 to 60% of itself, and typically moves a centre by 0.1 eV, or by 0.3 for an early metal's d and 0.7 for a metal's p."}, "notes": ["Our DFT code projects the states on free atoms' orbitals, made orthogonal by Löwdin's method, and our own script averages over energy, so counts and shares are approximate.", "A shell's centre is the mean energy of the middle 80% of its filled states, over all its element's atoms, and its marks are the means around their 10% and 90% points. Its count includes its share of the bonds, so a formally empty shell has one too.", "Energies are from the Fermi level, and states are counted down to −12 eV, or −17 for In 5s and In 5p. A shell may have gaps between its marks, so its centre is a mean and needn't be a level. Weight in a distant band can pull a mark far out, and the centre too.", "Densities of states are of both spins, and are converged to about 5%, except beside narrow peaks and in dips. Those at the Fermi level are averaged over about 0.1 eV, so beside a steep edge they take in its tail.", "The rest of the states lies in shells that aren't named, such as most elements' outer s, or in no orbital, as between the atoms. Most metals' empty p shells aren't projected on, so their neighbours' counts and shares take in part of that weight.", "These states are calculated without spin–orbit coupling, which would split In 5p and Pt 5d.", "The remaining notes are on the crystal's structure and ground state.", "r²SCAN can give a metal moments that are too large, or that the real one lacks, and can choose the wrong order."], "values": {"filled_shells": {"Pt 5d": {"electrons_per_atom": 9.0, "centre_eV": -3.36, "lower_mark_eV": -5.4, "upper_mark_eV": -1.2}, "Ni 3d": {"electrons_per_atom": 8.8, "centre_eV": -1.59, "lower_mark_eV": -3.6, "upper_mark_eV": -0.6}, "In 5s": {"electrons_per_atom": 1.2, "centre_eV": -6.59, "lower_mark_eV": -9.2, "upper_mark_eV": -0.8}, "In 5p": {"electrons_per_atom": 2.2, "centre_eV": -4.56, "lower_mark_eV": -7.6, "upper_mark_eV": -1.5}}, "states_at_the_fermi_level_per_eV_per_atom": 0.52, "mean_states_per_eV_per_atom_in_ranges_from_the_fermi_level": {"−1.5 to 0 eV": 1.32, "−0.3 to 0 eV": 0.52, "0 to 0.3 eV": 0.62, "0 to 1.5 eV": 0.35}, "shares_at_the_fermi_level_percent": {"Ni 3d": 45, "Pt 5d": 33, "In 5p": 7, "In 5s": 6, "the rest": 9}, "states_at_the_fermi_level_per_eV_per_atom_of_its_element": {"Pt 5d": 0.35, "Ni 3d": 0.93, "In 5s": 0.13, "In 5p": 0.14}}, "structure": {"cell": {"a": 3.974, "c": 3.842}, "sites": [["Pt", "2e", 0, 0.5, 0.5], ["Ni", "1a", 0, 0, 0], ["In", "1c", 0.5, 0.5, 0]], "relaxed_in": "r²SCAN", "starting_structure": "a calculated one from the Open Quantum Materials Database"}, "ground_state": {"method": "r²SCAN", "program": "our DFT code", "energy_above_hull_meV_per_atom": 40, "magnetic_order": "ferromagnetic"}, "notes_on_the_results": {"notes": ["Within 1.5 eV of the Fermi level the density of states, per eV and atom and averaged over about 0.1 eV, is highest (2.01) at −1.05 eV. Within 1.5 eV of the Fermi level it is lowest (0.15) at +0.75 eV."]}, "run_times": {"this_property": ["Our DFT code, r²SCAN single point with density of states (4 atoms, 9×9×9 k-mesh, 17×17×17 k-mesh for the density of states, spin-polarised): 53 s on 4 vCPUs (AMD EPYC)."]}}